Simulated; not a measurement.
{"formula": "Tl2CeNpO6", "space_group": "Fm-3m", "property": "electric field gradients and quadrupole couplings", "method": {"name": "r²SCAN+U (U = 1 eV on Ce and 1 eV on Np)", "program": "dft", "known_error": "In our tests on 74 crystals, none a known magnet or with a U, 83 quadrupole couplings lay typically 10% from the measured ones, but small ones can be far off, and in four salts with nearly degenerate d orbitals Fe's Mössbauer splittings were mostly 1.6 to 3 times too large."}, "notes": ["The gradients are for atoms at rest. Vzz is the tensor's principal value of largest size. A coupling is the size of eQVzz/h, for the isotope's tabulated quadrupole moment Q (Stone, IAEA, INDC(NDS)-0833, 2021).", "Spin–orbit coupling is left out, which can move the gradients at and beside Tl, Ce and Np. In our tests it moved some heavy elements' by next to nothing, and Bi's in Bi₂Se₃ by over half.", "The gradients are those of the magnetic state, whose order, uneven filling of the orbitals or slight distortion can give a site a gradient or an asymmetry that the structure's symmetry forbids. Where it makes a site's atoms differ, the largest is given. An NQR line leaves out the hyperfine field of that order, which would split it.", "The remaining notes are on the crystal's structure and ground state.", "The ground state's moments on neptunium are the spins alone, without the orbital moments that spin–orbit coupling brings. The real moments on neptunium, and their order, may be quite different, or they may vanish.", "In our tests on UO₂, CeO₂ and CeF₃, the gap in r²SCAN+U was about 1 to 3 eV too narrow (against the measured gaps in Chen and Kaltsoyannis, J. Phys. Chem. C 126, 11426, 2022; Lukens et al., Chemical Science, 2023; and Itoh et al., Journal of Luminescence, 2009).", "With spin–orbit coupling a gap in r²SCAN+U is usually too narrow, so it needn't be nearer the real one than the gap without.", "r²SCAN+U can choose the wrong magnetic order, or give one to a crystal that really has none."], "caution": "The crystal's structure or ground state is in some doubt; see the notes after the results.", "structure": {"cell": {"a": 8.668}, "sites": [["Tl", "8c", 0.25, 0.25, 0.25], ["Ce", "4a", 0, 0, 0], ["Np", "4b", 0.5, 0.5, 0.5], ["O", "24e", 0.2607, 0, 0]], "relaxed_in": "r²SCAN+U (U = 1 eV on Ce and 1 eV on Np)", "starting_structure": "a calculated one from the Alexandria database"}, "values": {"sites": {"Tl": {"Vzz_1e21_V_per_m2": 0.0}, "Ce": {"Vzz_1e21_V_per_m2": null}, "Np": {"Vzz_1e21_V_per_m2": null}, "O": {"Vzz_1e21_V_per_m2": 2.54, "asymmetry": 0.0, "Vzz_axis": "along ⟨100⟩ (along its bonds to Ce and Np)", "isotope": "17O", "quadrupole_coupling_size_MHz": 1.57, "highest_NQR_line_MHz": 0.471}}}, "ground_state": {"method": "r²SCAN+U", "program": "dft", "energy_above_hull_meV_per_atom": 59, "magnetic_order": "antiferromagnetic"}, "notes_on_the_results": {"notes": ["In 10²¹ V/m², Vzz comes out as −0.02 (asymmetry 0.00) at Ce and −0.01 (asymmetry 0.00) at Np. That isn't given as a value, since the f shell may be partly filled, and this calculation can't be relied on for which of its orbitals are filled.", "Among the atoms of O, Vzz lies along 3 different directions.", "By Löwdin's projections, O's p orbital along the axis of Vzz holds 1.49 electrons, and the two across it 1.63 each on average. These counts move charge from anions to cations, so they compare only between sites with like neighbours, and to about 0.03 electron. In our tests an imbalance of under 0.2 electron followed the gradient poorly.", "The remaining notes are on the crystal's structure and ground state.", "The electrons with a U may settle in several states, and this is the lowest that a search found in this cell."]}, "run_times": {"this_property": ["r²SCAN+U single point with electric field gradients (20 atoms, 108 k-points, spin-polarised): 49 s on 16 vCPUs (Intel Xeon).", "r²SCAN+U single point (20 atoms, 108 k-points, spin-polarised): 32 s on 16 vCPUs (Intel Xeon).", "Together these used 22 vCPU-minutes."]}}